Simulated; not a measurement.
{"formula": "NaNpVCl6", "space_group": "P-31c", "property": "relaxed structure and formation energy", "method": {"name": "r²SCAN+U (U = 1 eV on Np and 1 eV on V)", "program": "dft", "known_error": "On 18 oxides and halides of Np and Pu in our tests, each left out of the fit of its elements' energies, it missed measured formation enthalpies by 0.04 eV per atom on average, but, partly against estimated enthalpies, it put some halides 0.05 to 0.27 too low."}, "notes": ["A learned potential took the relaxation's first steps, and DFT finished it. No distortion of lower symmetry was looked for, except any that an order of spins or orbitals brings, so the crystal may be unstable against one.", "The values with spin–orbit coupling rest on a further run, with no atom moved and the spins started along c. All the others leave it out.", "The hull is built from a list of measured and predicted phases of these elements, in the same method. Most of those were relaxed by a learned potential and then loosely by DFT, which in a few left the potential's cell as it was.", "The energies of the metals with a U, and of O₂, F₂ and Cl₂, each have a shift that is fitted to measured formation enthalpies.", "In our tests on halides, partly against estimated enthalpies, the method favoured trivalent Np too much, by up to 0.25 eV per atom, which bears on the energy above the hull.", "The formation energy is relative to bcc Na, Np's fitted energy, V's fitted energy and Cl₂'s fitted energy.", "Our list of phases has no other structure of this formula, so none was compared.", "The moments on neptunium are the spins alone, without the orbital moment, which opposes the spin and is usually as large or larger. The real moments on neptunium, and their order, may be quite different, or they may vanish.", "Neptunium has no stable isotope, so this crystal is radioactive.", "The formation energy isn't corrected for spin–orbit coupling.", "In our tests on five chlorides and bromides, the gap in r²SCAN with a U was up to 1.5 eV too narrow.", "r²SCAN+U can choose the wrong magnetic order, or give one to a crystal that really has none."], "caution": "Some of these results are doubtful; see the notes after them.", "values": {"formation_energy_eV_per_atom": -2.047, "energy_above_hull_meV_per_atom": 50, "band_gap_eV": 2.7, "gap_is_direct": true, "least_direct_gap_eV": 2.7, "density_g_per_cm3": 3.63, "volume_Å3_per_atom": 26.62, "magnetic_order": "ferromagnetic", "kind_of_order_is_decided_in_this_method": false, "net_moment_μB_per_formula_unit": 7.0, "band_gap_with_spin_orbit_eV": 2.74, "dimensions_of_bonding": 3, "is_polar": false, "nearest_neighbours_Å": {"V–Cl": 2.52, "Np–Cl": 2.76, "Na–Cl": 2.84}, "neighbours": {"Na": "6 Cl at 2.84 Å [NaCl₆ octahedron]", "Np": "6 Cl at 2.76 Å [NpCl₆ octahedron, angles 81 to 94°]", "V": "6 Cl at 2.52 Å [VCl₆ octahedron]", "Cl": "1 V at 2.52 Å, 1 Np at 2.76 Å and 1 Na at 2.84 Å"}, "shortest_distances_of_other_pairs_Å": {"Np–V": 3.86}, "lowest_mixture_of_other_formulas": [{"formula": "NpCl3", "space_group": "P6_3/m", "share_of_atoms": 0.444, "formation_energy_eV_per_atom": -2.461, "structure_is_from": "the Materials Project"}, {"formula": "VCl2", "space_group": "P-3m1", "share_of_atoms": 0.278, "formation_energy_eV_per_atom": -1.615, "structure_is_from": "the Materials Project"}, {"formula": "Na6VCl8", "space_group": "Fm-3m", "share_of_atoms": 0.278, "formation_energy_eV_per_atom": -1.996, "structure_is_by_analogy": true}], "energy_above_that_mixture_meV_per_atom": 50}, "structure": {"cell": {"a": 6.692, "c": 12.358}, "sites": [["Na", "2b", 0, 0, 0], ["Np", "2c", "1/3", "2/3", 0.25], ["V", "2d", "2/3", "1/3", 0.25], ["Cl", "12i", 0.0284, 0.3643, 0.6298]], "relaxed_in": "r²SCAN+U (U = 1 eV on Np and 1 eV on V)", "before_relaxation": {"source": "a calculated one from the Alexandria database", "space_group": "P-31c", "cell": {"a": 6.624, "c": 12.748}, "sites": [["Na", "2b", 0, 0, 0], ["Np", "2c", "1/3", "2/3", 0.25], ["V", "2d", "2/3", "1/3", 0.25], ["Cl", "12i", 0.0299, 0.3666, 0.6333]]}}, "notes_on_the_results": {"notes": ["Through its 6 Cl, Na shares corners with 6 Np and 6 V. Through its 6 Cl, Np shares edges with 3 V, and corners with 6 Na. Through its 6 Cl, V shares edges with 3 Np, and corners with 6 Na.", "The magnetic order is undecided, since the lowest states are too close to rank with confidence.", "Occupations of the f and d shells' natural orbitals, out of 1 for each spin, with U = 1 eV on Np and 1 eV on V: Np, majority 1.00 × 4, 0.04 × 2, 0.02 and minority 0.04, 0.03 × 2, 0.01 × 3, 0.00; V, majority 0.98 × 3, 0.16 × 2 and minority 0.12 × 2, 0.03 × 3. These 5f orbitals are found without spin–orbit coupling, which would mix them, so the real states are combinations of them.", "The electrons with a U may settle in several states, and this is the lowest that a search found in this cell.", "The band gap is direct, at a point near k = (0.38, −0.19, 0.22). Both edges of the gap belong to the majority spin. The conduction bands are as low at a point near k = (0.3, 0, 0), to within 0.01 eV. Here k is in the reciprocal axes of the conventional cell."]}, "run_times": {"relaxation_and_ground_state": ["The learned potential PET-OMat, first guess at the structure, which DFT may not use (18 atoms): 9 s on 4 vCPUs (Intel Xeon).", "r²SCAN+U single point, 11 runs (18 atoms, spin-polarised): from 40 s (12 k-points, light settings) to 1.9 min (32 k-points) on 4 vCPUs (Intel Xeon), summing to 12 min.", "r²SCAN+U single point, 11 runs (spin-polarised): from 17 s (36 atoms, 9 k-points, light settings) to 1.9 min (36 atoms, 16 k-points, light settings) on 16 vCPUs (Intel Xeon), summing to 12 min.", "r²SCAN+U search for the lowest filling of the orbitals, 2 runs (18 atoms, 12 k-points, spin-polarised, light settings): 43 to 79 s each on 4 vCPUs (Intel Xeon).", "r²SCAN+U relaxation (18 atoms, 32 k-points, spin-polarised, 6 steps): 2.0 min on 16 vCPUs (Intel Xeon).", "r²SCAN+U single point with band energies, 3 runs (18 atoms, spin-polarised): from 24 s (18 k-points, bands at 13 k-points) to 77 s (108 k-points, bands at 25 k-points) on 16 vCPUs, summing to 2.6 min.", "r²SCAN+U+SOC single point with band energies (18 atoms, 18 k-points, bands at 13 k-points): 3.9 min on 16 vCPUs (Intel Xeon).", "Together these used 6.4 vCPU-hours."]}}